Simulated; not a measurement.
{"formula": "Ca3Au4P2", "space_group": "C2/m", "property": "optical response and colour of a metal", "method": {"name": "r²SCAN", "program": "dft", "known_error": "In our tests on 21 metals, its reflectance near 633 nm missed the measured one by 4 percentage points in the median, but by 19 to 28 in copper, TiN and AuAl₂, and in an earlier test by 38 in VN."}, "notes": ["The spectrum is that of independent particles, without local fields or spin–orbit coupling. The free electrons' damping isn't calculated, but taken as 0.1 eV. The transitions between bands are smeared by 0.1 eV, and their lifetimes, which would smooth peaks and dips, are left out.", "A reflectance is a flat surface's at normal incidence, and the colour is that of its mirror reflection in daylight. They and ε are means over polarisations. The film is free-standing and has that mean ε, and the sunlight is AM1.5G. The sphere is far smaller than the wavelength, and a value for a range is a mean over photon energy.", "r²SCAN puts the filled d bands of Au too high, so any transitions from them begin too low, in a true metal by some tenths of an eV.", "The lowest plasmon is taken as the first energy at which ε₁ rises through zero with an ε₂ under 2, or under 5 if that zero is sharp. The strongest peak of energy loss can lie far higher. Over 8 eV ε₁ often grazes zero, so the plasmon can be many eV wide, and another zero could have counted. Its energy hasn't been tested against measurement."], "values": {"unscreened_plasma_energy_of_free_electrons_eV": 3.93, "least_unscreened_plasma_energy_over_polarisations_eV": 0.81, "polarisation_of_plasmon_and_onset": "in the direction in which the crystal conducts best", "lowest_plasmon_eV": 12.7, "interband_onset_eV": null, "reflectance_percent": {"450 nm": 46, "550 nm": 49, "633 nm": 47, "650 nm": 46}, "permittivity_at_633_nm": {"ε1": 13, "ε2": 18}, "interband_ε2": {"0.5 eV": 6.4, "0.75 eV": 4.0, "1 eV": 3.4, "1.25 eV": 3.5, "1.5 eV": 6.0, "2 eV": 19, "3 eV": 11, "5 eV": 7.3}, "colour_CIELAB": {"L*": 75, "a*": -2, "b*": 2, "C*": 3}, "sunlight_absorbed_by_an_opaque_piece_percent": 54, "daylight_through_a_10_nm_film_percent": 24, "width_of_hyperbolic_range_eV": 0.88, "absorption_of_a_small_sphere_in_water_um2_per_um3": {"400 to 700 nm": 15, "700 to 1350 nm": 6.8}, "mean_interband_ε2_from_800_to_2500_nm": 4.3}, "structure": {"cell": {"a": 10.862, "b": 4.331, "c": 8.636, "beta": 108.68}, "sites": [["Ca", "2a", 0, 0, 0], ["Ca", "4i", 0.3336, 0, 0.3448], ["Au", "4i", 0.0517, 0, 0.373], ["Au", "4i", 0.2811, 0, 0.9253], ["P", "4i", 0.3945, 0, 0.7197]], "relaxed_in": "r²SCAN", "starting_structure": "a calculated one from the Alexandria database"}, "ground_state": {"method": "r²SCAN", "program": "dft", "energy_above_hull_meV_per_atom": 15, "magnetic_order": "none"}, "notes_on_the_results": {"notes": ["The free electrons' plasma energy is 3.93 eV (5.1 at 27° from c, 4.4 along b and 0.8 at 46° from a). The plasmon is given for light polarised in the direction in which the crystal conducts best. That polarisation's ε₁ first rises through zero at 1.37 eV, but with an ε₂ of 6.8 that is too damped to count as a plasmon. The lowest zero that is sharp, or has little loss, is the plasmon at 12.70 eV.", "Up to 8 eV, the mean ε₂ of the transitions between bands has a local peak of 20 at 2.1 eV. For light polarised in the direction in which the crystal conducts best, the ε₂ of the transitions between bands is already over 1 at 0.3 eV, the lowest energy that is looked at, so no onset is given. A clear window, in which it stays under 1 just above the plasmon, is looked for only where the plasmon lies under 5 eV.", "At 633 nm, by axis, ε is 4.6 + 14i at 34° from c, 14 + 16i at 52° from a and 19 + 25i along b. Depending on the polarisation, the reflectance runs from 40 to 52%, a contrast of 13 points by the unrounded values.", "Between 0.5 and 5 eV, a small sphere of it in water absorbs with its most prominent peak at 1.26 eV, where its cross-section for each volume is 8.9 μm² per μm³ and ε is −3.6 + 6.4i for the polarisation that absorbs most. By 5 eV that cross-section has risen further, to 52. The sphere's plasmon needs ε₁ near −3.5 and a small ε₂.", "From 0.3 eV, the lowest energy that is looked at, to 1.18 eV the crystal is hyperbolic: ε₁ is negative for one polarisation and positive for another, and in both larger in size than ε₂. The loss matters least at 0.47 eV, where ε is −67 + 23i along b and 10 + 2.1i at 45° from a. Its upper end is set by the negative ε₁, and just beyond it ε is −6.2 + 6.5i at 25° from c."]}, "run_times": {"this_property": ["r²SCAN single point with independent-particle optics (9 atoms, 375 k-points, 129 bands, k·p interpolation between the k-points): 32 s on 16 vCPUs (AMD EPYC)."]}}